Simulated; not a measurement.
{"material": "amorphous Ga₀.₈La₀.₂O₁.₅ on 4H-SiC", "family": "amorphous insulators on GaN and silicon carbide", "design": {"channel": "4H-SiC", "host": "Ga", "guest": "La", "share": 0.2, "nitrogen": 0}, "what": "one periodic stack of amorphous Ga₀.₈La₀.₂O₁.₅ and 4H-SiC(0001), with two interfaces", "formula": "Ga35La9C120H24O78Si120", "method": "Quenched from the melt with the learned potential PET-MAD, and partly relaxed in r²SCAN with the channel's inner planes held. The barriers use this stack's line-up, HSE06 edges for the channel, and dielectric-dependent PBE0 edges for the vibrating glass. The channel is two mirrored halves, whose backs are capped with hydrogen and face each other across a gap.", "check_against_measurements": {"summary": "Barriers for holes were compared with 18 photoemission values from three groups, mostly of simple oxides on GaN. A change of insulator within one group's values was 0.63 eV off, against 1.03 eV for predicting no change, but among the metal oxides alone it was hardly better than predicting no change. Barriers for electrons failed the same check (1.6 eV off, no better than no change), and oxynitrides, the interface's own dipole and the other properties are unchecked.", "properties": {"barrier for holes": {"bar": "missed, with an error in a change of 0.63 eV, where 0.5 was allowed and predicting no change gives 1.03", "least_change_taken_as_resolved": "0.65 eV"}}, "failed": {"barrier for electrons": "an error in a change of 1.63 eV, against a bar of 0.50 and 1.60 for predicting no change"}}, "known_limit": "Against 12 measured cases on GaN and SiC, ten of this method's conduction edges were within about 0.8 eV, as often high as low. MgO's was about 3 eV too low, and that of an oxide of Al and Ti 1.5 eV too high. So a change in the barrier for electrons between insulators was no better than predicting none.", "caveats": ["By our own rule, a cell is partly crystallised if its cations' strongest Bragg peak is over half a perfect crystal's. Glassy ones have 0.15 to 0.4 of it, and some lie between.", "The hybrid's gaps of these glasses can miss those of real films by about 2 eV either way. Silica's is 9.9 eV against a measured 8.9 (Afanas'ev and Stesmans, 2000), and MgO's barriers on GaN are 2.3 eV for holes and 0.1 for electrons, against a measured 1.2 and 2.8 (Supardan and colleagues, 2019)."], "quench_ps": 13.8, "partly_crystallised": false, "strongest_bragg_peak_of_the_cations": 0.219, "barriers_ev": {"electrons": -0.736, "holes": 2.654}, "r2scan_gap_at_one_k_point_ev": 2.037, "largest_force_left_ev_angstrom": 0.065, "structure_from_learned_potential": {"lattice_angstrom": [[9.228, 5.328, 0.0], [-9.228, 5.328, 0.0], [0.0, 0.0, 45.703]], "sites_fractional": [["Si", 0.0, 0.5013, 0.5991], ["Si", 0.1651, 0.8349, 0.5981], ["Si", 0.997, 0.0031, 0.5997], ["Si", 0.1616, 0.3346, 0.6008], ["Si", 0.3291, 0.6707, 0.6007], ["Si", 0.3264, 0.1648, 0.5998], ["Si", 0.4977, 0.5038, 0.6017], ["Si", 0.6648, 0.8342, 0.6007], ["Si", 0.5, 0.0046, 0.5974], ["Si", 0.6671, 0.3379, 0.6], ["Si", 0.8312, 0.6733, 0.5997], ["Si", 0.8306, 0.1684, 0.5991], ["C", 0.1651, 0.6681, 0.5854], ["C", 0.3319, 0.002, 0.585], ["C", 0.1634, 0.1701, 0.5861], ["C", 0.3295, 0.5026, 0.5878], ["C", 0.4974, 0.8341, 0.5864], ["C", 0.4964, 0.3349, 0.5873], ["C", 0.6623, 0.668, 0.5862], ["C", 0.8303, 0.0005, 0.5859], ["C", 0.666, 0.1707, 0.5852], ["C", 0.8339, 0.5046, 0.5863], ["C", 0.9997, 0.8382, 0.5857], ["C", 0.9978, 0.3342, 0.5857], ["Si", 0.1665, 0.6668, 0.5443], ["Si", 0.3331, 0.0006, 0.5441], ["Si", 0.166, 0.1675, 0.5447], ["Si", 0.3327, 0.5005, 0.5454], ["Si", 0.4994, 0.8327, 0.5447], ["Si", 0.4993, 0.3338, 0.5453], ["Si", 0.6656, 0.6667, 0.545], ["Si", 0.8328, 0.9997, 0.5447], ["Si", 0.6668, 0.1676, 0.5442], ["Si", 0.8334, 0.5008, 0.5449], ["Si", 0.9998, 0.8342, 0.5445], ["Si", 0.9997, 0.3332, 0.5445], ["C", 0.1667, 0.5, 0.5309], ["C", 0.3333, 0.8333, 0.5309], ["C", 0.1667, 1.0, 0.5309], ["C", 0.3333, 0.3333, 0.5309], ["C", 0.5, 0.6667, 0.5309], ["C", 0.5, 0.1667, 0.5309], ["C", 0.6667, 0.5, 0.5309], ["C", 0.8333, 0.8333, 0.5309], ["C", 0.6667, 1.0, 0.5309], ["C", 0.8333, 0.3333, 0.5309], ["C", 0.0, 0.6667, 0.5309], ["C", 0.0, 0.1667, 0.5309], ["Si", 0.1667, 0.5, 0.4894], ["Si", 0.3333, 0.8333, 0.4894], ["Si", 0.1667, 1.0, 0.4894], ["Si", 0.3333, 0.3333, 0.4894], ["Si", 0.5, 0.6667, 0.4894], ["Si", 0.5, 0.1667, 0.4894], ["Si", 0.6667, 0.5, 0.4894], ["Si", 0.8333, 0.8333, 0.4894], ["Si", 0.6667, 1.0, 0.4894], ["Si", 0.8333, 0.3333, 0.4894], ["Si", 0.0, 0.6667, 0.4894], ["Si", 0.0, 0.1667, 0.4894], ["C", 0.1667, 0.6667, 0.4756], ["C", 0.3333, 0.0, 0.4756], ["C", 0.1667, 0.1667, 0.4756], ["C", 0.3333, 0.5, 0.4756], ["C", 0.5, 0.8333, 0.4756], ["C", 0.5, 0.3333, 0.4756], ["C", 0.6667, 0.6667, 0.4756], ["C", 0.8333, 0.0, 0.4756], ["C", 0.6667, 0.1667, 0.4756], ["C", 0.8333, 0.5, 0.4756], ["C", 0.0, 0.8333, 0.4756], ["C", 0.0, 0.3333, 0.4756], ["Si", 0.1667, 0.6667, 0.4343], ["Si", 0.3333, 0.0, 0.4343], ["Si", 0.1667, 0.1667, 0.4343], ["Si", 0.3333, 0.5, 0.4343], ["Si", 0.5, 0.8333, 0.4343], ["Si", 0.5, 0.3333, 0.4343], ["Si", 0.6667, 0.6667, 0.4343], ["Si", 0.8333, 0.0, 0.4343], ["Si", 0.6667, 0.1667, 0.4343], ["Si", 0.8333, 0.5, 0.4343], ["Si", 0.0, 0.8333, 0.4343], ["Si", 0.0, 0.3333, 0.4343], ["C", 1.0, 0.5, 0.4207], ["C", 0.1667, 0.8333, 0.4207], ["C", 0.0, 0.0, 0.4207], ["C", 0.1667, 0.3333, 0.4207], ["C", 0.3333, 0.6667, 0.4207], ["C", 0.3333, 0.1667, 0.4207], ["C", 0.5, 0.5, 0.4207], ["C", 0.6667, 0.8333, 0.4207], ["C", 0.5, 1.0, 0.4207], ["C", 0.6667, 0.3333, 0.4207], ["C", 0.8333, 0.6667, 0.4207], ["C", 0.8333, 0.1667, 0.4207], ["Si", 1.0, 0.5, 0.3793], ["Si", 0.1667, 0.8333, 0.3793], ["Si", 0.0, 0.0, 0.3793], ["Si", 0.1667, 0.3333, 0.3793], ["Si", 0.3333, 0.6667, 0.3793], ["Si", 0.3333, 0.1667, 0.3793], ["Si", 0.5, 0.5, 0.3793], ["Si", 0.6667, 0.8333, 0.3793], ["Si", 0.5, 1.0, 0.3793], ["Si", 0.6667, 0.3333, 0.3793], ["Si", 0.8333, 0.6667, 0.3793], ["Si", 0.8333, 0.1667, 0.3793], ["C", 0.1667, 0.6667, 0.3655], ["C", 0.3333, 0.0, 0.3655], ["C", 0.1667, 0.1667, 0.3655], ["C", 0.3333, 0.5, 0.3655], ["C", 0.5, 0.8333, 0.3655], ["C", 0.5, 0.3333, 0.3655], ["C", 0.6667, 0.6667, 0.3655], ["C", 0.8333, 0.0, 0.3655], ["C", 0.6667, 0.1667, 0.3655], ["C", 0.8333, 0.5, 0.3655], ["C", 0.0, 0.8333, 0.3655], ["C", 0.0, 0.3333, 0.3655], ["H", 0.1667, 0.6667, 0.342], ["H", 0.3333, 0.0, 0.342], ["H", 0.1667, 0.1667, 0.342], ["H", 0.3333, 0.5, 0.342], ["H", 0.5, 0.8333, 0.342], ["H", 0.5, 0.3333, 0.342], ["H", 0.6667, 0.6667, 0.342], ["H", 0.8333, 0.0, 0.342], ["H", 0.6667, 0.1667, 0.342], ["H", 0.8333, 0.5, 0.342], ["H", 0.0, 0.8333, 0.342], ["H", 0.0, 0.3333, 0.342], ["Si", 0.0051, 0.5037, 0.9985], ["Si", 0.1662, 0.8328, 0.9997], ["Si", 0.0006, 0.9993, 0.0005], ["Si", 0.1661, 0.332, 0.001], ["Si", 0.3382, 0.671, 0.0013], ["Si", 0.3315, 0.1692, 0.9987], ["Si", 0.4972, 0.5007, 0.0009], ["Si", 0.6673, 0.8371, 0.9988], ["Si", 0.503, 0.0056, 0.9994], ["Si", 0.6684, 0.3414, 0.0011], ["Si", 0.8336, 0.6674, 0.9993], ["Si", 0.8347, 0.1664, 0.9985], ["C", 0.1704, 0.6693, 0.0137], ["C", 0.3338, 0.002, 0.0125], ["C", 0.1653, 0.1657, 0.0143], ["C", 0.3327, 0.5014, 0.0143], ["C", 0.5033, 0.8383, 0.0137], ["C", 0.4984, 0.335, 0.014], ["C", 0.6666, 0.6687, 0.0128], ["C", 0.8337, 0.0003, 0.0132], ["C", 0.6695, 0.1717, 0.0129], ["C", 0.8378, 0.5045, 0.0137], ["C", 0.9997, 0.8328, 0.0135], ["C", 0.9993, 0.3338, 0.013], ["Si", 0.1671, 0.667, 0.055], ["Si", 0.3334, 0.0004, 0.0545], ["Si", 0.1663, 0.1662, 0.0552], ["Si", 0.3331, 0.5002, 0.0555], ["Si", 0.5008, 0.8344, 0.0551], ["Si", 0.4994, 0.3333, 0.0551], ["Si", 0.6669, 0.6673, 0.0547], ["Si", 0.8334, 0.0001, 0.0548], ["Si", 0.6674, 0.1677, 0.0547], ["Si", 0.8346, 0.5011, 0.0549], ["Si", 0.9998, 0.8329, 0.055], ["Si", 0.9993, 0.3332, 0.0546], ["C", 0.1667, 0.5, 0.0687], ["C", 0.3333, 0.8333, 0.0687], ["C", 0.1667, 1.0, 0.0687], ["C", 0.3333, 0.3333, 0.0687], ["C", 0.5, 0.6667, 0.0687], ["C", 0.5, 0.1667, 0.0687], ["C", 0.6667, 0.5, 0.0687], ["C", 0.8333, 0.8333, 0.0687], ["C", 0.6667, 1.0, 0.0687], ["C", 0.8333, 0.3333, 0.0687], ["C", 0.0, 0.6667, 0.0687], ["C", 0.0, 0.1667, 0.0687], ["Si", 0.1667, 0.5, 0.1102], ["Si", 0.3333, 0.8333, 0.1102], ["Si", 0.1667, 1.0, 0.1102], ["Si", 0.3333, 0.3333, 0.1102], ["Si", 0.5, 0.6667, 0.1102], ["Si", 0.5, 0.1667, 0.1102], ["Si", 0.6667, 0.5, 0.1102], ["Si", 0.8333, 0.8333, 0.1102], ["Si", 0.6667, 1.0, 0.1102], ["Si", 0.8333, 0.3333, 0.1102], ["Si", 0.0, 0.6667, 0.1102], ["Si", 0.0, 0.1667, 0.1102], ["C", 0.1667, 0.6667, 0.124], ["C", 0.3333, 0.0, 0.124], ["C", 0.1667, 0.1667, 0.124], ["C", 0.3333, 0.5, 0.124], ["C", 0.5, 0.8333, 0.124], ["C", 0.5, 0.3333, 0.124], ["C", 0.6667, 0.6667, 0.124], ["C", 0.8333, 0.0, 0.124], ["C", 0.6667, 0.1667, 0.124], ["C", 0.8333, 0.5, 0.124], ["C", 0.0, 0.8333, 0.124], ["C", 0.0, 0.3333, 0.124], ["Si", 0.1667, 0.6667, 0.1653], ["Si", 0.3333, 0.0, 0.1653], ["Si", 0.1667, 0.1667, 0.1653], ["Si", 0.3333, 0.5, 0.1653], ["Si", 0.5, 0.8333, 0.1653], ["Si", 0.5, 0.3333, 0.1653], ["Si", 0.6667, 0.6667, 0.1653], ["Si", 0.8333, 0.0, 0.1653], ["Si", 0.6667, 0.1667, 0.1653], ["Si", 0.8333, 0.5, 0.1653], ["Si", 0.0, 0.8333, 0.1653], ["Si", 0.0, 0.3333, 0.1653], ["C", 1.0, 0.5, 0.1789], ["C", 0.1667, 0.8333, 0.1789], ["C", 0.0, 0.0, 0.1789], ["C", 0.1667, 0.3333, 0.1789], ["C", 0.3333, 0.6667, 0.1789], ["C", 0.3333, 0.1667, 0.1789], ["C", 0.5, 0.5, 0.1789], ["C", 0.6667, 0.8333, 0.1789], ["C", 0.5, 1.0, 0.1789], ["C", 0.6667, 0.3333, 0.1789], ["C", 0.8333, 0.6667, 0.1789], ["C", 0.8333, 0.1667, 0.1789], ["Si", 1.0, 0.5, 0.2204], ["Si", 0.1667, 0.8333, 0.2204], ["Si", 0.0, 0.0, 0.2204], ["Si", 0.1667, 0.3333, 0.2204], ["Si", 0.3333, 0.6667, 0.2204], ["Si", 0.3333, 0.1667, 0.2204], ["Si", 0.5, 0.5, 0.2204], ["Si", 0.6667, 0.8333, 0.2204], ["Si", 0.5, 1.0, 0.2204], ["Si", 0.6667, 0.3333, 0.2204], ["Si", 0.8333, 0.6667, 0.2204], ["Si", 0.8333, 0.1667, 0.2204], ["C", 0.1667, 0.6667, 0.2342], ["C", 0.3333, 0.0, 0.2342], ["C", 0.1667, 0.1667, 0.2342], ["C", 0.3333, 0.5, 0.2342], ["C", 0.5, 0.8333, 0.2342], ["C", 0.5, 0.3333, 0.2342], ["C", 0.6667, 0.6667, 0.2342], ["C", 0.8333, 0.0, 0.2342], ["C", 0.6667, 0.1667, 0.2342], ["C", 0.8333, 0.5, 0.2342], ["C", 0.0, 0.8333, 0.2342], ["C", 0.0, 0.3333, 0.2342], ["H", 0.1667, 0.6667, 0.2576], ["H", 0.3333, 0.0, 0.2576], ["H", 0.1667, 0.1667, 0.2576], ["H", 0.3333, 0.5, 0.2576], ["H", 0.5, 0.8333, 0.2576], ["H", 0.5, 0.3333, 0.2576], ["H", 0.6667, 0.6667, 0.2576], ["H", 0.8333, 0.0, 0.2576], ["H", 0.6667, 0.1667, 0.2576], ["H", 0.8333, 0.5, 0.2576], ["H", 0.0, 0.8333, 0.2576], ["H", 0.0, 0.3333, 0.2576], ["O", 0.5542, 0.9245, 0.8452], ["La", 0.8475, 0.8602, 0.7011], ["Ga", 0.0816, 0.1442, 0.7584], ["Ga", 0.1935, 0.4279, 0.7191], ["O", 0.8715, 0.8546, 0.9166], ["O", 0.4679, 0.1371, 0.7219], ["O", 0.345, 0.8278, 0.9201], ["O", 0.8435, 0.4009, 0.7527], ["La", 0.4907, 0.2089, 0.6693], ["Ga", 0.7105, 0.9808, 0.8704], ["O", 0.301, 0.9582, 0.6809], ["O", 0.4063, 0.4446, 0.7976], ["O", 0.593, 0.6176, 0.9108], ["O", 0.7489, 0.3015, 0.6985], ["O", 0.5248, 0.9148, 0.6827], ["Ga", 0.9649, 0.2067, 0.8228], ["O", 0.0212, 0.5148, 0.9635], ["O", 0.7087, 0.8944, 0.7777], ["La", 0.0758, 0.3465, 0.8875], ["O", 0.0117, 0.5007, 0.635], ["Ga", 0.5121, 0.8629, 0.9408], ["O", 0.3649, 0.8554, 0.7425], ["Ga", 0.3325, 0.3959, 0.8342], ["O", 0.852, 0.3789, 0.8921], ["O", 0.516, 0.0114, 0.9635], ["O", 0.827, 0.1627, 0.6348], ["La", 0.1987, 0.9499, 0.7282], ["O", 0.823, 0.6015, 0.7181], ["O", 0.6148, 0.3915, 0.912], ["O", 0.8332, 0.6894, 0.6345], ["O", 0.3303, 0.5567, 0.847], ["O", 0.0154, 0.1554, 0.9191], ["O", 0.939, 0.1841, 0.7442], ["Ga", 0.3494, 0.8531, 0.6559], ["O", 0.8238, 0.627, 0.8651], ["La", 0.6522, 0.3193, 0.8535], ["O", 0.1484, 0.3354, 0.6376], ["Ga", 0.4364, 0.996, 0.8504], ["Ga", 0.4798, 0.5509, 0.6748], ["O", 0.1781, 0.0061, 0.9176], ["Ga", 0.3148, 0.4902, 0.9441], ["O", 0.5057, 0.0072, 0.6339], ["Ga", 0.8578, 0.2143, 0.7091], ["O", 0.6627, 0.8408, 0.6366], ["O", 0.1416, 0.5214, 0.7454], ["O", 0.0647, 0.5786, 0.6919], ["Ga", 0.1451, 0.5007, 0.6625], ["O", 0.0035, 0.0112, 0.6361], ["Ga", 0.8894, 0.3917, 0.7908], ["O", 0.3154, 0.6774, 0.638], ["O", 0.9877, 0.084, 0.7966], ["O", 0.1801, 0.331, 0.9655], ["Ga", 0.1644, 0.6644, 0.9389], ["O", 0.298, 0.7135, 0.8011], ["O", 0.4913, 0.5055, 0.9642], ["Ga", 0.9823, 0.5662, 0.7295], ["Ga", 0.1856, 0.5771, 0.8285], ["Ga", 0.8492, 0.0046, 0.9373], ["O", 0.0354, 0.6972, 0.9148], ["Ga", 0.8525, 0.6577, 0.8234], ["O", 0.305, 0.1418, 0.6352], ["Ga", 0.478, 0.4302, 0.8961], ["O", 0.0436, 0.3215, 0.6907], ["O", 0.3046, 0.3503, 0.9147], ["O", 0.3548, 0.6748, 0.9646], ["O", 0.57, 0.3923, 0.7524], ["O", 0.6682, 0.3646, 0.9657], ["Ga", 0.6294, 0.529, 0.7225], ["Ga", 0.2351, 0.7002, 0.7636], ["Ga", 0.9537, 0.5775, 0.8838], ["O", 0.9747, 0.9397, 0.7484], ["O", 0.2475, 0.9133, 0.8624], ["Ga", 0.8736, 0.8693, 0.7848], ["O", 0.4557, 0.1408, 0.826], ["La", 0.1948, 0.047, 0.8254], ["O", 0.4951, 0.5068, 0.6372], ["O", 0.4739, 0.3917, 0.8574], ["O", 0.8297, 0.1512, 0.9627], ["Ga", 0.3087, 0.9621, 0.9019], ["O", 0.078, 0.7249, 0.7543], ["O", 0.3058, 0.5303, 0.6869], ["O", 0.1744, 0.837, 0.634], ["O", 0.8223, 0.4745, 0.8171], ["O", 0.6751, 0.1016, 0.7382], ["O", 0.8292, 0.0613, 0.6842], ["La", 0.5434, 0.7309, 0.8149], ["O", 0.2066, 0.5355, 0.9192], ["Ga", 0.6796, 0.0021, 0.6548], ["O", 0.2499, 0.1289, 0.7738], ["Ga", 0.0164, 0.8398, 0.937], ["O", 0.3237, 0.1757, 0.9637], ["Ga", 0.3854, 0.3243, 0.7674], ["O", 0.5023, 0.1032, 0.8879], ["O", 1.0, 0.9917, 0.9641], ["Ga", 0.1384, 0.965, 0.6591], ["La", 0.8574, 0.5463, 0.6666], ["O", 0.7247, 0.824, 0.8576], ["O", 0.5234, 0.4143, 0.6913], ["O", 0.6748, 0.3415, 0.6354], ["O", 0.8627, 0.1562, 0.858], ["Ga", 0.6566, 0.5214, 0.944], ["Ga", 0.7761, 0.0815, 0.7691], ["O", 0.1241, 0.0966, 0.6871], ["Ga", 0.5032, 0.9777, 0.7184], ["O", 0.6022, 0.6736, 0.7055], ["Ga", 0.0348, 0.1719, 0.6632], ["O", 0.6821, 0.9803, 0.9121], ["O", 0.7295, 0.6855, 0.7998], ["O", 0.2422, 0.3139, 0.741], ["O", 0.0559, 0.4047, 0.8083], ["O", 0.1482, 0.816, 0.9639], ["O", 0.0819, 0.5706, 0.8595], ["O", 0.1512, 0.2414, 0.843], ["O", 0.7935, 0.1948, 0.8007], ["O", 0.0128, 0.8152, 0.6851], ["Ga", 0.7554, 0.7335, 0.8879], ["O", 0.8263, 0.6679, 0.9627], ["Ga", 0.1838, 0.1683, 0.9376], ["Ga", 0.6534, 0.28, 0.7354], ["La", 0.6903, 0.2235, 0.929], ["O", 0.0002, 0.8342, 0.8109], ["O", 0.665, 0.8498, 0.9622]]}, "structure_after_r2scan": {"lattice_angstrom": [[9.228, 5.328, 0.0], [-9.228, 5.328, 0.0], [0.0, 0.0, 45.703]], "sites_fractional": [["Si", 0.001, 0.4984, 0.5993], ["Si", 0.1651, 0.832, 0.5979], ["Si", 0.9979, 0.9999, 0.5995], ["Si", 0.1623, 0.3314, 0.6007], ["Si", 0.3296, 0.6672, 0.6004], ["Si", 0.3279, 0.1623, 0.6], ["Si", 0.4985, 0.5016, 0.6015], ["Si", 0.6651, 0.831, 0.6001], ["Si", 0.4999, 0.0014, 0.5973], ["Si", 0.6671, 0.3348, 0.6], ["Si", 0.8314, 0.6693, 0.5998], ["Si", 0.8306, 0.1653, 0.5992], ["C", 0.1655, 0.6656, 0.5854], ["C", 0.3322, 0.9995, 0.585], ["C", 0.1645, 0.1673, 0.5863], ["C", 0.3301, 0.4998, 0.5877], ["C", 0.4976, 0.8316, 0.5862], ["C", 0.4971, 0.3329, 0.5874], ["C", 0.6634, 0.6654, 0.5861], ["C", 0.8314, 0.9985, 0.5859], ["C", 0.6661, 0.168, 0.5854], ["C", 0.8343, 0.5014, 0.5865], ["C", 0.9995, 0.8348, 0.5858], ["C", 0.9981, 0.3313, 0.5859], ["Si", 0.1665, 0.6663, 0.5443], ["Si", 0.3332, 0.0002, 0.5441], ["Si", 0.1663, 0.1671, 0.5448], ["Si", 0.3326, 0.5, 0.5453], ["Si", 0.4992, 0.8322, 0.5446], ["Si", 0.4994, 0.3333, 0.5453], ["Si", 0.6658, 0.6662, 0.5449], ["Si", 0.8331, 0.9994, 0.5447], ["Si", 0.6668, 0.1672, 0.5443], ["Si", 0.8336, 0.5002, 0.5449], ["Si", 0.9997, 0.8337, 0.5445], ["Si", 0.9996, 0.3326, 0.5446], ["C", 0.1667, 0.5, 0.5309], ["C", 0.3333, 0.8333, 0.5309], ["C", 0.1667, 1.0, 0.5309], ["C", 0.3333, 0.3333, 0.5309], ["C", 0.5, 0.6667, 0.5309], ["C", 0.5, 0.1667, 0.5309], ["C", 0.6667, 0.5, 0.5309], ["C", 0.8333, 0.8333, 0.5309], ["C", 0.6667, 1.0, 0.5309], ["C", 0.8333, 0.3333, 0.5309], ["C", 0.0, 0.6667, 0.5309], ["C", 0.0, 0.1667, 0.5309], ["Si", 0.1667, 0.5, 0.4894], ["Si", 0.3333, 0.8333, 0.4894], ["Si", 0.1667, 1.0, 0.4894], ["Si", 0.3333, 0.3333, 0.4894], ["Si", 0.5, 0.6667, 0.4894], ["Si", 0.5, 0.1667, 0.4894], ["Si", 0.6667, 0.5, 0.4894], ["Si", 0.8333, 0.8333, 0.4894], ["Si", 0.6667, 1.0, 0.4894], ["Si", 0.8333, 0.3333, 0.4894], ["Si", 0.0, 0.6667, 0.4894], ["Si", 0.0, 0.1667, 0.4894], ["C", 0.1667, 0.6667, 0.4756], ["C", 0.3333, 0.0, 0.4756], ["C", 0.1667, 0.1667, 0.4756], ["C", 0.3333, 0.5, 0.4756], ["C", 0.5, 0.8333, 0.4756], ["C", 0.5, 0.3333, 0.4756], ["C", 0.6667, 0.6667, 0.4756], ["C", 0.8333, 0.0, 0.4756], ["C", 0.6667, 0.1667, 0.4756], ["C", 0.8333, 0.5, 0.4756], ["C", 0.0, 0.8333, 0.4756], ["C", 0.0, 0.3333, 0.4756], ["Si", 0.1667, 0.6667, 0.4343], ["Si", 0.3333, 0.0, 0.4343], ["Si", 0.1667, 0.1667, 0.4343], ["Si", 0.3333, 0.5, 0.4343], ["Si", 0.5, 0.8333, 0.4343], ["Si", 0.5, 0.3333, 0.4343], ["Si", 0.6667, 0.6667, 0.4343], ["Si", 0.8333, 0.0, 0.4343], ["Si", 0.6667, 0.1667, 0.4343], ["Si", 0.8333, 0.5, 0.4343], ["Si", 0.0, 0.8333, 0.4343], ["Si", 0.0, 0.3333, 0.4343], ["C", 1.0, 0.5, 0.4207], ["C", 0.1667, 0.8333, 0.4207], ["C", 0.0, 0.0, 0.4207], ["C", 0.1667, 0.3333, 0.4207], ["C", 0.3333, 0.6667, 0.4207], ["C", 0.3333, 0.1667, 0.4207], ["C", 0.5, 0.5, 0.4207], ["C", 0.6667, 0.8333, 0.4207], ["C", 0.5, 1.0, 0.4207], ["C", 0.6667, 0.3333, 0.4207], ["C", 0.8333, 0.6667, 0.4207], ["C", 0.8333, 0.1667, 0.4207], ["Si", 1.0, 0.5, 0.3793], ["Si", 0.1667, 0.8333, 0.3793], ["Si", 0.0, 0.0, 0.3793], ["Si", 0.1667, 0.3333, 0.3793], ["Si", 0.3333, 0.6667, 0.3793], ["Si", 0.3333, 0.1667, 0.3793], ["Si", 0.5, 0.5, 0.3793], ["Si", 0.6667, 0.8333, 0.3793], ["Si", 0.5, 1.0, 0.3793], ["Si", 0.6667, 0.3333, 0.3793], ["Si", 0.8333, 0.6667, 0.3793], ["Si", 0.8333, 0.1667, 0.3793], ["C", 0.1667, 0.6667, 0.3655], ["C", 0.3333, 0.0, 0.3655], ["C", 0.1667, 0.1667, 0.3655], ["C", 0.3333, 0.5, 0.3655], ["C", 0.5, 0.8333, 0.3655], ["C", 0.5, 0.3333, 0.3655], ["C", 0.6667, 0.6667, 0.3655], ["C", 0.8333, 0.0, 0.3655], ["C", 0.6667, 0.1667, 0.3655], ["C", 0.8333, 0.5, 0.3655], ["C", 0.0, 0.8333, 0.3655], ["C", 0.0, 0.3333, 0.3655], ["H", 0.1667, 0.6667, 0.342], ["H", 0.3333, 0.0, 0.342], ["H", 0.1667, 0.1667, 0.342], ["H", 0.3333, 0.5, 0.342], ["H", 0.5, 0.8333, 0.342], ["H", 0.5, 0.3333, 0.342], ["H", 0.6667, 0.6667, 0.342], ["H", 0.8333, 0.0, 0.342], ["H", 0.6667, 0.1667, 0.342], ["H", 0.8333, 0.5, 0.342], ["H", 0.0, 0.8333, 0.342], ["H", 0.0, 0.3333, 0.342], ["Si", 0.005, 0.5016, 0.9988], ["Si", 0.1665, 0.8309, 0.9999], ["Si", 0.0011, 0.9975, 0.0008], ["Si", 0.1662, 0.3299, 0.0011], ["Si", 0.3378, 0.6683, 0.0015], ["Si", 0.3318, 0.167, 0.999], ["Si", 0.4979, 0.4987, 0.0009], ["Si", 0.6675, 0.8348, 0.9992], ["Si", 0.503, 0.0034, 0.9994], ["Si", 0.6685, 0.339, 0.0012], ["Si", 0.8341, 0.6654, 0.9995], ["Si", 0.8356, 0.1644, 0.9988], ["C", 0.1705, 0.6675, 0.0139], ["C", 0.3342, 0.0002, 0.0126], ["C", 0.1656, 0.1641, 0.0143], ["C", 0.333, 0.4995, 0.0142], ["C", 0.503, 0.8361, 0.0136], ["C", 0.4988, 0.3332, 0.014], ["C", 0.6668, 0.6668, 0.0128], ["C", 0.8342, 0.9983, 0.0134], ["C", 0.6697, 0.1697, 0.0128], ["C", 0.8378, 0.5025, 0.0137], ["C", 0.0001, 0.8312, 0.0136], ["C", 0.9999, 0.3321, 0.013], ["Si", 0.1672, 0.6667, 0.0551], ["Si", 0.3335, 1.0, 0.0545], ["Si", 0.1662, 0.1659, 0.0552], ["Si", 0.3331, 0.4997, 0.0554], ["Si", 0.5006, 0.8341, 0.0551], ["Si", 0.4993, 0.333, 0.0551], ["Si", 0.6669, 0.6668, 0.0548], ["Si", 0.8334, 0.9997, 0.0549], ["Si", 0.6674, 0.1674, 0.0546], ["Si", 0.8346, 0.5007, 0.0549], ["Si", 0.9998, 0.8326, 0.055], ["Si", 0.9994, 0.3328, 0.0546], ["C", 0.1667, 0.5, 0.0687], ["C", 0.3333, 0.8333, 0.0687], ["C", 0.1667, 1.0, 0.0687], ["C", 0.3333, 0.3333, 0.0687], ["C", 0.5, 0.6667, 0.0687], ["C", 0.5, 0.1667, 0.0687], ["C", 0.6667, 0.5, 0.0687], ["C", 0.8333, 0.8333, 0.0687], ["C", 0.6667, 1.0, 0.0687], ["C", 0.8333, 0.3333, 0.0687], ["C", 0.0, 0.6667, 0.0687], ["C", 0.0, 0.1667, 0.0687], ["Si", 0.1667, 0.5, 0.1102], ["Si", 0.3333, 0.8333, 0.1102], ["Si", 0.1667, 1.0, 0.1102], ["Si", 0.3333, 0.3333, 0.1102], ["Si", 0.5, 0.6667, 0.1102], ["Si", 0.5, 0.1667, 0.1102], ["Si", 0.6667, 0.5, 0.1102], ["Si", 0.8333, 0.8333, 0.1102], ["Si", 0.6667, 1.0, 0.1102], ["Si", 0.8333, 0.3333, 0.1102], ["Si", 0.0, 0.6667, 0.1102], ["Si", 0.0, 0.1667, 0.1102], ["C", 0.1667, 0.6667, 0.124], ["C", 0.3333, 0.0, 0.124], ["C", 0.1667, 0.1667, 0.124], ["C", 0.3333, 0.5, 0.124], ["C", 0.5, 0.8333, 0.124], ["C", 0.5, 0.3333, 0.124], ["C", 0.6667, 0.6667, 0.124], ["C", 0.8333, 0.0, 0.124], ["C", 0.6667, 0.1667, 0.124], ["C", 0.8333, 0.5, 0.124], ["C", 0.0, 0.8333, 0.124], ["C", 0.0, 0.3333, 0.124], ["Si", 0.1667, 0.6667, 0.1653], ["Si", 0.3333, 0.0, 0.1653], ["Si", 0.1667, 0.1667, 0.1653], ["Si", 0.3333, 0.5, 0.1653], ["Si", 0.5, 0.8333, 0.1653], ["Si", 0.5, 0.3333, 0.1653], ["Si", 0.6667, 0.6667, 0.1653], ["Si", 0.8333, 0.0, 0.1653], ["Si", 0.6667, 0.1667, 0.1653], ["Si", 0.8333, 0.5, 0.1653], ["Si", 0.0, 0.8333, 0.1653], ["Si", 0.0, 0.3333, 0.1653], ["C", 1.0, 0.5, 0.1789], ["C", 0.1667, 0.8333, 0.1789], ["C", 0.0, 0.0, 0.1789], ["C", 0.1667, 0.3333, 0.1789], ["C", 0.3333, 0.6667, 0.1789], ["C", 0.3333, 0.1667, 0.1789], ["C", 0.5, 0.5, 0.1789], ["C", 0.6667, 0.8333, 0.1789], ["C", 0.5, 1.0, 0.1789], ["C", 0.6667, 0.3333, 0.1789], ["C", 0.8333, 0.6667, 0.1789], ["C", 0.8333, 0.1667, 0.1789], ["Si", 1.0, 0.5, 0.2204], ["Si", 0.1667, 0.8333, 0.2204], ["Si", 0.0, 0.0, 0.2204], ["Si", 0.1667, 0.3333, 0.2204], ["Si", 0.3333, 0.6667, 0.2204], ["Si", 0.3333, 0.1667, 0.2204], ["Si", 0.5, 0.5, 0.2204], ["Si", 0.6667, 0.8333, 0.2204], ["Si", 0.5, 1.0, 0.2204], ["Si", 0.6667, 0.3333, 0.2204], ["Si", 0.8333, 0.6667, 0.2204], ["Si", 0.8333, 0.1667, 0.2204], ["C", 0.1667, 0.6667, 0.2342], ["C", 0.3333, 0.0, 0.2342], ["C", 0.1667, 0.1667, 0.2342], ["C", 0.3333, 0.5, 0.2342], ["C", 0.5, 0.8333, 0.2342], ["C", 0.5, 0.3333, 0.2342], ["C", 0.6667, 0.6667, 0.2342], ["C", 0.8333, 0.0, 0.2342], ["C", 0.6667, 0.1667, 0.2342], ["C", 0.8333, 0.5, 0.2342], ["C", 0.0, 0.8333, 0.2342], ["C", 0.0, 0.3333, 0.2342], ["H", 0.1667, 0.6667, 0.2576], ["H", 0.3333, 0.0, 0.2576], ["H", 0.1667, 0.1667, 0.2576], ["H", 0.3333, 0.5, 0.2576], ["H", 0.5, 0.8333, 0.2576], ["H", 0.5, 0.3333, 0.2576], ["H", 0.6667, 0.6667, 0.2576], ["H", 0.8333, 0.0, 0.2576], ["H", 0.6667, 0.1667, 0.2576], ["H", 0.8333, 0.5, 0.2576], ["H", 0.0, 0.8333, 0.2576], ["H", 0.0, 0.3333, 0.2576], ["O", 0.5596, 0.9121, 0.8464], ["La", 0.8524, 0.8543, 0.7039], ["Ga", 0.0906, 0.1293, 0.759], ["Ga", 0.1999, 0.4109, 0.7186], ["O", 0.8751, 0.8482, 0.9165], ["O", 0.4715, 0.1189, 0.7226], ["O", 0.3473, 0.8204, 0.9205], ["O", 0.8486, 0.3831, 0.7534], ["La", 0.4938, 0.1951, 0.6692], ["Ga", 0.7172, 0.9699, 0.8714], ["O", 0.2992, 0.9454, 0.6811], ["O", 0.4129, 0.4313, 0.7972], ["O", 0.5983, 0.6097, 0.9109], ["O", 0.7531, 0.2875, 0.6991], ["O", 0.5294, 0.91, 0.6823], ["Ga", 0.9723, 0.1921, 0.8231], ["O", 0.0217, 0.511, 0.9637], ["O", 0.7172, 0.8783, 0.7779], ["La", 0.082, 0.3368, 0.8872], ["O", 0.0143, 0.4962, 0.6353], ["Ga", 0.5133, 0.8571, 0.9414], ["O", 0.3686, 0.834, 0.7417], ["Ga", 0.3397, 0.3849, 0.8339], ["O", 0.8597, 0.3697, 0.8923], ["O", 0.5171, 0.0076, 0.9634], ["O", 0.8258, 0.1574, 0.635], ["La", 0.2042, 0.9293, 0.7285], ["O", 0.8311, 0.5904, 0.7192], ["O", 0.6209, 0.3855, 0.9118], ["O", 0.8327, 0.6793, 0.6348], ["O", 0.337, 0.5448, 0.847], ["O", 0.0162, 0.1486, 0.9192], ["O", 0.9432, 0.1594, 0.7433], ["Ga", 0.3506, 0.846, 0.6554], ["O", 0.8303, 0.6154, 0.8658], ["La", 0.6581, 0.3128, 0.8551], ["O", 0.1496, 0.3294, 0.6376], ["Ga", 0.445, 0.9864, 0.8526], ["Ga", 0.4877, 0.5434, 0.6749], ["O", 0.1796, 0.0001, 0.9179], ["Ga", 0.3167, 0.4838, 0.9442], ["O", 0.5048, 0.0012, 0.6339], ["Ga", 0.8635, 0.2012, 0.7091], ["O", 0.6616, 0.8338, 0.6359], ["O", 0.147, 0.5012, 0.7454], ["O", 0.069, 0.5678, 0.6922], ["Ga", 0.1495, 0.4934, 0.6624], ["O", 0.006, 0.0056, 0.6361], ["Ga", 0.8949, 0.3762, 0.7916], ["O", 0.3163, 0.6714, 0.6379], ["O", 0.9959, 0.0702, 0.797], ["O", 0.1807, 0.3267, 0.9655], ["Ga", 0.1679, 0.658, 0.9396], ["O", 0.3065, 0.6983, 0.8008], ["O", 0.4929, 0.5021, 0.964], ["Ga", 0.9853, 0.549, 0.7299], ["Ga", 0.1933, 0.5671, 0.8288], ["Ga", 0.8502, 0.9971, 0.938], ["O", 0.0395, 0.6909, 0.9152], ["Ga", 0.8623, 0.6436, 0.8242], ["O", 0.3102, 0.1383, 0.6356], ["Ga", 0.4816, 0.4218, 0.8965], ["O", 0.048, 0.3099, 0.6909], ["O", 0.3078, 0.3428, 0.9149], ["O", 0.3534, 0.6698, 0.9646], ["O", 0.575, 0.3771, 0.7516], ["O", 0.6689, 0.3602, 0.9656], ["Ga", 0.6375, 0.5174, 0.7225], ["Ga", 0.2416, 0.6798, 0.7633], ["Ga", 0.9625, 0.5687, 0.8845], ["O", 0.9854, 0.9233, 0.7499], ["O", 0.2543, 0.9047, 0.8635], ["Ga", 0.8827, 0.8551, 0.7861], ["O", 0.4648, 0.1307, 0.8279], ["La", 0.2039, 0.0346, 0.8261], ["O", 0.4951, 0.5055, 0.6369], ["O", 0.4825, 0.3876, 0.8576], ["O", 0.8324, 0.1478, 0.9629], ["Ga", 0.3108, 0.9554, 0.9031], ["O", 0.0842, 0.7052, 0.7552], ["O", 0.311, 0.5169, 0.6868], ["O", 0.1746, 0.8326, 0.6339], ["O", 0.8275, 0.4593, 0.8176], ["O", 0.6802, 0.0856, 0.739], ["O", 0.8339, 0.0494, 0.6837], ["La", 0.5518, 0.72, 0.8159], ["O", 0.2065, 0.5267, 0.9193], ["Ga", 0.6843, 0.9939, 0.6546], ["O", 0.2591, 0.1144, 0.7742], ["Ga", 0.0184, 0.833, 0.9375], ["O", 0.3239, 0.1709, 0.9639], ["Ga", 0.3927, 0.3093, 0.7673], ["O", 0.5073, 0.0957, 0.8892], ["O", 0.0006, 0.9882, 0.9642], ["Ga", 0.1372, 0.9553, 0.6594], ["La", 0.8591, 0.5384, 0.6666], ["O", 0.7301, 0.8127, 0.8581], ["O", 0.5416, 0.4108, 0.6898], ["O", 0.6734, 0.336, 0.6356], ["O", 0.8717, 0.1419, 0.8584], ["Ga", 0.6591, 0.5165, 0.9441], ["Ga", 0.7842, 0.0655, 0.7691], ["O", 0.1292, 0.0892, 0.6871], ["Ga", 0.5103, 0.9625, 0.7191], ["O", 0.6077, 0.663, 0.7068], ["Ga", 0.0402, 0.1636, 0.6629], ["O", 0.6853, 0.9731, 0.9124], ["O", 0.7379, 0.6728, 0.8014], ["O", 0.2491, 0.2981, 0.741], ["O", 0.0614, 0.3916, 0.8097], ["O", 0.1495, 0.8119, 0.9641], ["O", 0.0898, 0.5645, 0.8595], ["O", 0.1603, 0.2291, 0.8428], ["O", 0.8029, 0.1789, 0.8007], ["O", 0.0101, 0.8061, 0.6854], ["Ga", 0.7618, 0.7227, 0.8883], ["O", 0.828, 0.6646, 0.9627], ["Ga", 0.1831, 0.1613, 0.9382], ["Ga", 0.658, 0.2632, 0.7358], ["La", 0.6958, 0.218, 0.9301], ["O", 0.0099, 0.8205, 0.812], ["O", 0.666, 0.8462, 0.9625]]}, "definitions": "The barrier for holes is the channel's valence edge less the insulator's, and that for electrons is the insulator's conduction edge less the channel's. By our own rule, the glass's valence edge passes over one filled level for every 20 anions, which in oxides usually puts it 0.2 to 0.7 eV under the highest, and with nitrogen can put it further. Its conduction edge passes over up to as many empty levels that are spread over fewer than ten atoms.", "run_times": ["r²SCAN and HSE06 on the channel's crystal (8 atoms): 8 s on 16 vCPUs (Intel Xeon).", "melt, quench and vibrations of the glass with PET-MAD, 6 runs (115 atoms): 2,805 to 3,115 s each on 4 vCPUs (AMD EPYC).", "r²SCAN relaxation of the glass in the DFT code, 6 runs (115 atoms): 160 to 260 s each on 16 vCPUs (AMD EPYC, Intel Xeon).", "levels of the glass in the DFT code, once with HSE06 and twice with dielectric-dependent PBE0, 6 runs (115 atoms): 448 to 508 s each on 16 vCPUs (AMD EPYC).", "melt and quench of the insulator on the channel with PET-MAD, 10 runs (290 atoms): 1,436 to 1,788 s each on 16 vCPUs (AMD EPYC).", "r²SCAN relaxation of the stack in the DFT code, 10 runs (386 atoms): 267 to 905 s each on 16 vCPUs (AMD EPYC, Intel Xeon)."]}